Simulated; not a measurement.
{"formula": "Ag3SbSe2S2", "space_group": "C2", "property": "point defect", "of": {"defect": "Sr on Ag's site", "site": ["Ag", "2a", 0, 0, 0]}, "method": {"name": "r²SCAN+rVV10 supercell at one k-point, searched from several starting structures in PBEsol, corrected for its size, and set against HSE06's band edges", "program": "VASP 6.6.1, with our DFT code for the band edges and the permittivity, and pydefect 0.10.1 for the correction"}, "notes": ["Charges from +1 to −1 were calculated, in a supercell of 48 atoms whose images lie 10.7 Å apart. There, at one mean-value k-point, away from Γ, VASP relaxed eleven defect structures with PBEsol, and then, with r²SCAN+rVV10, the best at each charge that the defect held. A relaxation stops, often at its first step in the second functional, once it is predicted to gain under 4 meV more in the first or 8 meV in the second, and that gain is counted. One that runs out of steps may have up to 50 meV left. The size correction (after Kumagai and Oba) uses a static permittivity of 10.7 to 14.6 by axis. Of two sites it is on the one that is lowest at a charge of +1, by 0.30 eV in PBEsol. Its other charges were started only there, and on another site its levels may differ.", "Only the nearest neighbours are listed, so longer bonds may be left out.", "The remaining notes are on the crystal's structure and ground state.", "r²SCAN+rVV10 puts Cu's and Ag's filled d levels too high, so such a compound's gap is typically 0.6 to 1.1 eV too narrow, and can close."], "caution": "Some of these results are doubtful; see the notes after them.", "structure": {"cell": {"a": 12.639, "b": 5.698, "c": 6.149, "beta": 118.61}, "sites": [["Ag", "2a", 0, 0, 0], ["Ag", "4c", 0.2191, 0.3434, 0.2694], ["Sb", "2b", 0, 0.4438, 0.5], ["Se", "4c", 0.1435, 0.169, 0.8354], ["S", "4c", 0.1099, 0.6717, 0.3511]], "relaxed_in": "r²SCAN+rVV10", "starting_structure": "a calculated one from the Open Quantum Materials Database"}, "values": {"host_band_gap_eV": 1.08, "stable_charges": [1, 0], "further_charges_may_be_stable": true, "transition_levels": [{"charges": "+1/0", "above_valence_band_eV": 1.06, "below_conduction_band_eV": 0.02, "kind": "shallow donor"}], "formation_energy_with_fermi_level_at_valence_band_top_eV": {"+1": 0.59, "0": 1.66}, "formation_energy_with_fermi_level_in_mid_gap_eV": 1.13, "growth_for_these_energies": {"favours_the_defect": "most", "chemical_potentials_from_elements_at_0_K_eV": {"Sr": -5.07, "Ag": -0.16}, "in_equilibrium_with": ["the phases into which the crystal would decompose, in its place", "solid AgSe₂ (structure by analogy)", "solid AgSbSe₂ (structure by analogy)", "solid Ag₂Se from the Materials Project", "solid AgSbS₂ from the Materials Project", "solid Sr₆Sb₆S₁₇ from the Materials Project"]}}, "ground_state": {"method": "r²SCAN+rVV10", "program": "our DFT code", "energy_above_hull_meV_per_atom": 42, "magnetic_order": "none"}, "notes_on_the_results": {"notes": ["Aligned by the mean electrostatic potential, HSE06's valence-band top lies 0.38 eV below r²SCAN+rVV10's, and its conduction-band bottom 0.17 eV above r²SCAN+rVV10's, whose gap is 0.53 eV with the supercell's settings. These values leave out spin–orbit coupling, which hardly changes the ground state's gap. Unless it is said below, a deep level stays put while those edges move, so its depth changes by that edge's shift.", "The level (+1/0) is shallow: no deeper state of its electron was found by a search that began in PBEsol, and a hydrogen-like model with a calculated band mass of 0.2 free-electron masses binds it by roughly 0.017 eV.", "At a charge of +1, it has 2 S at 2.84 Å, 2 Se at 3.00 Å and 1 Ag at 3.46 Å, where Ag had 2 Se at 2.65 Å, 2 S at 2.69 Å and 2 Ag at 3.14 Å (of which 1 Ag is now 3.47 Å away).", "These energies put the crystal 42 meV per atom above its competing phases of other formulas, so it is taken as level with them, which narrows the chemical potentials' range or fixes them.", "At a charge of −1 the extra electrons spread widely from each of the search's usual starting structures that settled in PBEsol, whose conduction band lies too low. So four distorted starting structures were relaxed again at a k-point where that band lies 0.09 eV higher. The lowest structure that kept those electrons localised wasn't the best at that charge back at the usual k-point. A DX centre isn't ruled out.", "The remaining notes are on the crystal's structure and ground state.", "The crystal's relaxation moved far from the starting structure."], "on_the_method": {"known_error": "Twenty donors' levels were 0.15 eV from measured ones on average, but the seven deeper than 0.1 eV were 0.4 off and the worst 1.4; formation energies were 0.5 eV off for Schottky and Frenkel pairs, nearly all in halides, and a like calculation of neutral oxygen vacancies was 0.8 eV off."}}, "run_times": {"this_property": ["Our DFT code, r²SCAN single point, 2 runs (8 atoms): 22 s (200 k-points) and 46 s (48 k-points) on 4 vCPUs.", "Our DFT code, r²SCAN single point with band energies (8 atoms, 120 k-points, bands at 172 k-points): 19 s on 16 vCPUs (AMD EPYC).", "Our DFT code, r²SCAN single point with band energies (8 atoms, 120 k-points, bands at 5 k-points): 25 s on 4 vCPUs (AMD EPYC).", "Our DFT code, HSE06 single point with band energies (8 atoms, 75 k-points, bands at 2 k-points): 96 s on 16 vCPUs (AMD EPYC).", "Our DFT code, r²SCAN single point with band energies (8 atoms, 5×5×5 k-mesh, bands at 4 k-points): 16 s on 4 vCPUs (AMD EPYC).", "Our DFT code, r²SCAN DFPT Γ-point phonons, permittivity and Born charges with their ground state (8 atoms, 200 k-points, further k-points of its own for the field's response): 2.3 min on 16 vCPUs (AMD EPYC).", "pydefect, finite-size charge corrections, 11 runs: 2 to 4 s each on 4 vCPUs (AMD EPYC), summing to 33 s.", "Its runs, timed or not, include those on the perfect crystal, and any on an element, but not those behind its hull of competing phases."]}}